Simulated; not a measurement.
{"formula": "Ga7AlAs8", "space_group": "F-43m", "property": "a dopant's or impurity's charge states, levels and formation energy", "of": {"defect": "Pt on Ga's site", "site": ["Ga", "4a", 0, 0, 0]}, "series": ["Guests on Ga's site in Ga7AlAs8 (F-43m)", "Pt on Ga's site in different crystals"], "results": {"r²SCAN": {"method": {"name": "r²SCAN supercell at one k-point, searched from several starting structures in PBEsol, corrected for its size, and set against HSE06's band edges, with the energies of the states that are stable or nearly so from a larger supercell of 128 atoms at four k-points", "program": "VASP 6.6.1 for the supercells and the alignment of the band edges, and our DFT code for the host's permittivities, gap in HSE06 and competing phases, with our own scripts for the search, the relaxations and the size correction", "known_error": "As it's run here, against 33 measured levels of 4d and 5d metals on a site (21 in Si or Ge), this method was 0.18 eV off on average, or 14% of the gap (35% at worst), and mostly too high, where guessing mid-gap is 26% off. Any that it didn't find in the gap (5) count as at its edge. That passed our mark. The tests of the method as it's run here weren't blind: the calculation, and our rules for which values count, were refined after results on those cases had been seen, though nothing was fitted to them. Formation energies were checked only for 8 interstitial 3d metals in Si, and were 0.43 eV (16%) from measured ones on average, and mostly too low.", "formation_energies": "They are VASP's, all raised by 0.01 eV, which is our DFT code's difference from it on single points at a charge of 0, each with its own elements. That is because VASP's PAW files here are lighter."}, "values": {"host_band_gap_in_HSE06_eV": 1.48, "stable_charges": [0, -1, -2], "further_charges_may_be_stable": true, "transition_levels": [{"charges": "0/-1", "above_valence_band_eV": 0.82, "below_conduction_band_eV": 0.66}, {"charges": "-1/-2", "above_valence_band_eV": 1.27, "below_conduction_band_eV": 0.22}], "formation_energy_with_fermi_level_at_valence_band_top_eV": {"0": 2.51, "-1": 3.33, "-2": 4.6, "-3": 6.39}, "formation_energy_with_fermi_level_in_mid_gap_eV": 2.51, "growth_for_these_energies": {"favours_the_defect": "most", "chemical_potentials_from_elements_at_0_K_eV": {"Pt": -1.24, "Ga": -0.64}, "in_equilibrium_with": ["solid GaAs from the Materials Project", "solid PtAs₂ from the Materials Project", "solid AlAs from the Materials Project", "solid PtAl from the Materials Project"]}, "unpaired_electrons": {"0": 1, "-1": 2, "-2": 1}, "capture_of_a_carrier": {"check_of_the_relaxation_energy": {"method": "r²SCAN in VASP, on its own structures, corrected for each cell's size", "in_the_first_supercell_at_one_k_point_eV": 0.08, "in_128_atoms_with_four_k_points_eV": 0.1, "note": "With those four the defect's level is a partly filled band, which can hide a real Jahn–Teller distortion, so that cell's value may itself be too low."}, "charge_before": -1, "captures": "hole", "zero_phonon_line_eV": 0.82, "relaxation_energy_eV": 0.08, "mean_phonon_energy_meV": null, "huang_rhys_factor": null, "classical_barrier_to_nonradiative_capture_eV": null, "emission_peak_if_radiative_eV": 0.75, "emission_width_at_300_K_eV": 0.15}}, "bader_charges": {"method": "Bader's partition of r²SCAN's density in our DFT code, on VASP's structures and spins, in units of e. They are usually much smaller than formal charges.", "by_the_cell's_charge": {"+1": {"guest": -0.36, "atom_that_it_replaces": 0.77, "nearest_neighbours": [{"element": "As", "count": 4, "mean_charge": -0.42, "in_the_perfect_crystal": -0.77}]}, "0": {"guest": -0.38, "atom_that_it_replaces": 0.77, "nearest_neighbours": [{"element": "As", "count": 4, "mean_charge": -0.47, "in_the_perfect_crystal": -0.77}]}, "−1": {"guest": -0.4, "atom_that_it_replaces": 0.77, "nearest_neighbours": [{"element": "As", "count": 4, "mean_charge": -0.51, "in_the_perfect_crystal": -0.77}]}, "−2": {"atom_that_it_replaces": 0.77, "nearest_neighbours": [{"element": "As", "count": 4, "mean_charge": -0.53, "in_the_perfect_crystal": -0.77}]}}}, "second_code": {"method": "Our DFT code repeated the stable states in r²SCAN as single points on VASP's structures and spins, with its own PAW files and its own energies of the elements. It then searched each for a lower electronic state, with the spin free and the atoms held. The structures, the band edges, any change in a larger supercell and any hydrogen-like estimate are taken from the first calculation, so those aren't checked.", "levels_above_valence_band": {"(0/−1)": {"VASP_eV": 0.82, "dft_eV": 0.82, "difference_as_percent_of_the_gap": 0.1}, "(−1/−2)": {"VASP_eV": 1.27, "dft_eV": 1.27, "difference_as_percent_of_the_gap": -0.1}}, "formation_energy_from_the_elements_in_mid_gap": {"VASP_eV": 1.89, "dft_eV": 1.9, "difference_as_percent": 0.6}, "search_by_charge": {"+1": "It found no state more than 0.05 eV lower.", "0": "It found no state more than 0.05 eV lower.", "−1": "It found no state more than 0.05 eV lower.", "−2": "It found no state more than 0.05 eV lower."}}}, "HSE06": {"method": {"name": "HSE06 supercell at one k-point, with the atoms relaxed from where r²SCAN left them after a search in PBEsol, and corrected for its size, with r²SCAN's changes of energy in a larger supercell of 128 atoms at four k-points", "program": "Our DFT code, after the semilocal runs in VASP 6.6.1, with our own scripts for the search, the relaxations and the size correction", "known_error": "As it's run here, against 33 measured levels of 4d and 5d metals on a site (21 in Si or Ge), this method was 0.12 eV off on average, or 10% of the gap (32% at worst), and mostly too high, where guessing mid-gap is 26% off. Any that it didn't find in the gap (6) count as at its edge. That passed our mark. The tests of the method as it's run here weren't blind: the calculation, and our rules for which values count, were refined after results on those cases had been seen, though nothing was fitted to them."}, "values": {"host_band_gap_eV": 1.48, "stable_charges": [1, 0, -1, -2], "transition_levels": [{"charges": "+1/0", "above_valence_band_eV": 0.32, "below_conduction_band_eV": 1.16}, {"charges": "0/-1", "above_valence_band_eV": 0.78, "below_conduction_band_eV": 0.71}, {"charges": "-1/-2", "above_valence_band_eV": 1.25, "below_conduction_band_eV": 0.23}], "capture_of_a_carrier": {"check_of_the_relaxation_energy": {"method": "r²SCAN in VASP, on its own structures, corrected for each cell's size", "in_the_first_supercell_at_one_k_point_eV": 0.08, "in_128_atoms_with_four_k_points_eV": 0.1, "note": "With those four the defect's level is a partly filled band, which can hide a real Jahn–Teller distortion, so that cell's value may itself be too low."}, "charge_before": -1, "captures": "hole", "zero_phonon_line_eV": 0.78, "relaxation_energy_eV": 0.11, "mean_phonon_energy_meV": 24, "huang_rhys_factor": 4.5, "classical_barrier_to_nonradiative_capture_eV": 1.06, "emission_peak_if_radiative_eV": 0.67, "emission_width_at_300_K_eV": 0.18}}}, "DD-RSH-CAM": {"method": {"name": "DD-RSH-CAM supercell at one k-point, with the atoms relaxed from where r²SCAN left them after a search in PBEsol, and corrected for its size, with r²SCAN's changes of energy in a larger supercell of 128 atoms at four k-points", "program": "Our DFT code, after the semilocal runs in VASP 6.6.1, with our own scripts for the search, the relaxations and the size correction", "known_error": "As it's run here, against 31 measured levels of 4d and 5d metals on a site (21 in Si or Ge), this method was 0.17 eV off on average, or 13% of the gap (32% at worst), and mostly too high, where guessing mid-gap is 25% off. Any that it didn't find in the gap (6) count as at its edge. That passed our mark. It gave no value for 2 more. The tests of the method as it's run here weren't blind: the calculation, and our rules for which values count, were refined after results on those cases had been seen, though nothing was fitted to them."}, "values": {"host_band_gap_eV": 1.71, "stable_charges": [1, 0, -1, -2], "transition_levels": [{"charges": "+1/0", "above_valence_band_eV": 0.37, "below_conduction_band_eV": 1.34}, {"charges": "0/-1", "above_valence_band_eV": 0.81, "below_conduction_band_eV": 0.9}, {"charges": "-1/-2", "above_valence_band_eV": 1.3, "below_conduction_band_eV": 0.4}]}}}, "formation_energy_from_the_elements_in_mid_gap": {"about": "The guest comes from its element at 0 K, and any atom that it replaces returns to its own, so no compound limits their chemical potentials. The Fermi level is in the middle of HSE06's gap, and each method has its own lowest charge there. The elements have r²SCAN's structures and magnetic orders in each method, but for weak moments and moves worth under 0.05 eV, and any change that r²SCAN found in a larger supercell is added in each. Unless it's noted otherwise, the r²SCAN and rev-vdW-DF2 values are VASP's, shifted by our DFT code's difference from it on single points in r²SCAN. The HSE06 value comes from the same code and supercells as its levels, with no dispersion forces. The rev-vdW-DF2 value comes from single points in VASP on r²SCAN's structures and spins, at each charge within 0.5 eV of the lowest in r²SCAN. HSE06's and rev-vdW-DF2's formation energies haven't been checked against measurements. HSE06's value rests on elemental Pt, and a hybrid is poorly suited to a metal with partly filled d bands.", "r²SCAN": {"program": "VASP, shifted towards our DFT code", "charge": 0, "energy_eV": 1.9}, "HSE06": {"program": "our DFT code", "charge": 0, "energy_eV": 1.91, "by_charge_with_fermi_level_at_valence_band_top_eV": {"+1": 1.59, "0": 1.91, "−1": 2.69, "−2": 3.94}}, "rev-vdW-DF2": {"program": "VASP, shifted towards our DFT code", "charge": 0, "energy_eV": 1.67}, "agreement": {"on_the_sign": "they agree", "spread_eV": 0.24, "spread_as_percent_of_the_mean_size": 13}}, "explaining_quantities": {"about": "These are for the first supercell, and the charges that came out stable, except those whose energy is only an estimate. Each functional relaxes from the last one's structure, and stops once it's predicted to gain under 8 meV more (16 in r²SCAN, after its first step), so distances may be a few hundredths of an Å off its own minimum, or still the last one's. One k-point can split bonds that should be equal, by as much as 6% for a soft centre in a narrow gap, and so a splitting of that size doesn't show a real distortion. A guest's move off its site may be false too. Orbitals are Kohn–Sham ones at the supercell's one k-point, which misses the band edges, and count from that functional's own valence-band top with no correction for the cell's charge, so they aren't transition levels. The nearest atoms needn't all be bonded.", "host_band_edges_on_r²SCAN's_structure_with_the_mean_potentials_aligned": {"r²SCAN": {"valence_band_top_eV": 0.0, "conduction_band_bottom_eV": 1.06}, "HSE06": {"valence_band_top_eV": -0.17, "conduction_band_bottom_eV": 1.31}}, "host_static_permittivity_in_r²SCAN_principal_values": [13.1, 13.1, 13.1], "r²SCAN": {"moments_and_shares": "within VASP's atomic spheres", "nearest_atoms_of_the_replaced_atom_Å": {"As": [2.45, 2.46, 2.46, 2.46]}, "by_charge": {"+1": {"is_settled": false, "nearest_atoms_Å": {"As": [2.42, 2.42, 2.42, 2.42]}, "guest_off_its_site_Å": 0.09, "largest_move_of_a_host_atom_Å": 0.11, "the_cell's_moment_μB": 0, "highest_filled_orbital": {"eV": -0.11, "percent_on_the_guest": 38}, "lowest_empty_orbital": {"eV": 0.5, "percent_on_the_guest": 33}}, "0": {"nearest_atoms_Å": {"As": [2.42, 2.42, 2.43, 2.44]}, "guest_off_its_site_Å": 0.08, "largest_move_of_a_host_atom_Å": 0.12, "the_cell's_moment_μB": 1, "moment_on_the_guest_μB": 0.28, "highest_filled_orbital": {"eV": 0.35, "percent_on_the_guest": 30}, "lowest_empty_orbital": {"eV": 0.59, "percent_on_the_guest": 34}}, "-1": {"nearest_atoms_Å": {"As": [2.43, 2.44, 2.44, 2.44]}, "guest_off_its_site_Å": 0.09, "largest_move_of_a_host_atom_Å": 0.07, "the_cell's_moment_μB": 2, "moment_on_the_guest_μB": 0.6, "highest_filled_orbital": {"eV": 0.47, "percent_on_the_guest": 32}, "lowest_empty_orbital": {"eV": 1.02, "percent_on_the_guest": 43}}, "-2": {"nearest_atoms_Å": {"As": [2.41, 2.41, 2.42, 2.43]}, "guest_off_its_site_Å": 0.09, "largest_move_of_a_host_atom_Å": 0.12, "the_cell's_moment_μB": 1, "moment_on_the_guest_μB": 0.33, "highest_filled_orbital": {"eV": 0.87, "percent_on_the_guest": 42}, "lowest_empty_orbital": {"eV": 1.23, "percent_on_the_guest": 45}}}}, "HSE06": {"moments_and_shares": "Hirshfeld's and Voronoi's, in our DFT code", "nearest_atoms_of_the_replaced_atom_Å": {"As": [2.45, 2.46, 2.46, 2.46]}, "by_charge": {"+1": {"nearest_atoms_Å": {"As": [2.41, 2.41, 2.41, 2.42]}, "guest_off_its_site_Å": 0.11, "largest_move_of_a_host_atom_Å": 0.15, "the_cell's_moment_μB": 0, "highest_filled_orbital": {"eV": -0.27, "percent_on_the_guest": 23}, "lowest_empty_orbital": {"eV": 0.79, "percent_on_the_guest": 24}}, "0": {"nearest_atoms_Å": {"As": [2.4, 2.42, 2.43, 2.43]}, "guest_off_its_site_Å": 0.09, "largest_move_of_a_host_atom_Å": 0.15, "the_cell's_moment_μB": 1, "moment_on_the_guest_μB": 0.33, "highest_filled_orbital": {"eV": 0.3, "percent_on_the_guest": 19}, "lowest_empty_orbital": {"eV": 0.91, "percent_on_the_guest": 26}}, "-1": {"nearest_atoms_Å": {"As": [2.42, 2.43, 2.43, 2.43]}, "guest_off_its_site_Å": 0.1, "largest_move_of_a_host_atom_Å": 0.09, "the_cell's_moment_μB": 2, "moment_on_the_guest_μB": 0.72, "highest_filled_orbital": {"eV": 0.41, "percent_on_the_guest": 20}, "lowest_empty_orbital": {"eV": 1.38, "percent_on_the_guest": 32}}, "-2": {"nearest_atoms_Å": {"As": [2.41, 2.41, 2.41, 2.42]}, "guest_off_its_site_Å": 0.11, "largest_move_of_a_host_atom_Å": 0.14, "the_cell's_moment_μB": 1, "moment_on_the_guest_μB": 0.41, "highest_filled_orbital": {"eV": 0.77, "percent_on_the_guest": 27}, "lowest_empty_orbital": {"eV": 1.65, "percent_on_the_guest": 34}}}}, "DD-RSH-CAM": {"moments_and_shares": "Hirshfeld's and Voronoi's, in our DFT code", "nearest_atoms_of_the_replaced_atom_Å": {"As": [2.46, 2.46, 2.46, 2.46]}, "by_charge": {"+1": {"nearest_atoms_Å": {"As": [2.4, 2.4, 2.4, 2.41]}, "guest_off_its_site_Å": 0.1, "largest_move_of_a_host_atom_Å": 0.16, "the_cell's_moment_μB": 0, "highest_filled_orbital": {"eV": -0.26, "percent_on_the_guest": 21}, "lowest_empty_orbital": {"eV": 0.88, "percent_on_the_guest": 22}}, "0": {"nearest_atoms_Å": {"As": [2.39, 2.41, 2.42, 2.42]}, "guest_off_its_site_Å": 0.09, "largest_move_of_a_host_atom_Å": 0.15, "the_cell's_moment_μB": 1, "moment_on_the_guest_μB": 0.33, "highest_filled_orbital": {"eV": 0.29, "percent_on_the_guest": 17}, "lowest_empty_orbital": {"eV": 0.99, "percent_on_the_guest": 24}}, "-1": {"nearest_atoms_Å": {"As": [2.42, 2.42, 2.42, 2.42]}, "guest_off_its_site_Å": 0.1, "largest_move_of_a_host_atom_Å": 0.09, "the_cell's_moment_μB": 2, "moment_on_the_guest_μB": 0.72, "highest_filled_orbital": {"eV": 0.39, "percent_on_the_guest": 19}, "lowest_empty_orbital": {"eV": 1.47, "percent_on_the_guest": 31}}, "-2": {"nearest_atoms_Å": {"As": [2.41, 2.41, 2.41, 2.42]}, "guest_off_its_site_Å": 0.11, "largest_move_of_a_host_atom_Å": 0.15, "the_cell's_moment_μB": 1, "moment_on_the_guest_μB": 0.41, "highest_filled_orbital": {"eV": 0.77, "percent_on_the_guest": 25}, "lowest_empty_orbital": {"eV": 1.75, "percent_on_the_guest": 32}}}}}, "structure": {"host": {"relaxed_in": "r²SCAN", "relaxed_by": "our DFT code", "cell": {"a": 11.34}, "sites": [["Ga", "4a", 0, 0, 0], ["Ga", "24g", 0.0002, 0.25, 0.25], ["Al", "4b", 0.5, 0.5, 0.5], ["As", "16e", 0.3751, 0.3751, 0.3751], ["As", "16e", 0.875, 0.875, 0.875]], "starting_structure": "an ordered model of a disordered alloy, made by putting other elements into a structure from the Materials Project or the Crystallography Open Database and relaxing it with the learned potential PET-OMat"}, "defect_in_r²SCAN": {"supercell_vectors_Å": [[0.0, 11.34, 0.0], [-11.34, 0.0, 0.0], [0.0, 0.0, 11.34]], "the_16_nearest_atoms_from_the_guest_by_charge_Å": {"+1, not settled": [["As", 1.39, 1.4, -1.4], ["As", 1.25, -1.46, 1.47], ["As", -1.46, 1.26, 1.46], ["As", -1.46, -1.46, -1.27], ["Ga", 2.8, 2.8, 0.03], ["Ga", 2.8, -0.03, -2.81], ["Ga", -0.03, 2.81, -2.81], ["Ga", 2.76, -2.87, 0.02], ["Ga", 2.76, -0.02, 2.87], ["Ga", -2.87, 2.76, 0.01], ["Ga", -0.02, 2.76, 2.87], ["Ga", -0.02, -2.87, -2.77], ["Ga", -2.87, -0.02, -2.77], ["Ga", -2.9, -2.9, 0.08], ["Ga", -2.91, -0.08, 2.9], ["Ga", -0.08, -2.91, 2.91]], "0": [["As", -1.45, -1.47, -1.25], ["As", 1.4, 1.4, -1.4], ["As", 1.29, -1.51, 1.41], ["As", -1.5, 1.3, 1.41], ["Ga", 2.74, -0.04, 2.83], ["Ga", 2.8, -0.02, -2.8], ["Ga", -0.05, 2.75, 2.84], ["Ga", -2.86, -0.03, -2.74], ["Ga", -0.02, 2.8, -2.8], ["Ga", 2.8, 2.81, 0.02], ["Ga", -0.03, -2.87, -2.75], ["Ga", 2.79, -2.9, 0.03], ["Ga", -2.9, 2.79, 0.04], ["Ga", -2.9, -0.05, 2.88], ["Ga", -0.06, -2.9, 2.88], ["Ga", -2.91, -2.9, 0.07]], "-1": [["As", 1.4, 1.4, -1.4], ["As", -1.46, -1.46, -1.3], ["As", -1.46, 1.3, 1.46], ["As", 1.3, -1.46, 1.46], ["Ga", 2.79, -0.02, -2.79], ["Ga", -0.02, 2.79, -2.79], ["Ga", 2.79, 2.79, 0.01], ["Ga", -2.87, 2.76, 0.06], ["Ga", 2.76, -2.87, 0.06], ["Ga", -0.05, 2.76, 2.87], ["Ga", -0.05, -2.87, -2.76], ["Ga", -2.87, -0.05, -2.76], ["Ga", 2.76, -0.05, 2.87], ["Ga", -2.89, -2.89, 0.04], ["Ga", -2.89, -0.04, 2.89], ["Ga", -0.04, -2.89, 2.89]], "-2": [["As", -1.52, 1.36, 1.29], ["As", 1.36, -1.52, 1.3], ["As", 1.35, 1.35, -1.48], ["As", -1.42, -1.41, -1.39], ["Ga", -0.1, 2.76, 2.72], ["Ga", 2.76, -0.1, 2.72], ["Ga", 2.77, 2.77, -0.13], ["Ga", 0.0, -2.88, 2.75], ["Ga", -2.88, 0.0, 2.75], ["Ga", 2.78, 0.01, -2.89], ["Ga", 0.0, 2.78, -2.89], ["Ga", -0.06, -2.84, -2.85], ["Ga", -2.85, -0.05, -2.85], ["Ga", 2.81, -2.9, -0.04], ["Ga", -2.91, 2.81, -0.04], ["Ga", -2.87, -2.86, -0.09]]}}}, "notes": {"on all the methods": ["Charges from +3 to −3 were calculated, in a supercell of 64 atoms whose images lie 11.3 Å apart. There, at one mean-value k-point, away from Γ, VASP relaxed 85 defect structures with PBEsol, and then, with r²SCAN, the best at each charge that the defect held. A relaxation stops, often at its first step in the second functional, once it is predicted to gain under 4 meV more in the first or 8 meV in the second (16 after its first step), and that gain is counted. One that runs out of steps may have up to 50 meV left. The size correction (after Kumagai and Oba) uses a static permittivity of 13.1. Of the structures in PBEsol, 28 began from random distortions on the reported site, at charges of +1, 0, −1, −2 and −3. Where PBEsol left other forms near the best there, the lowest few were relaxed in r²SCAN too. That stage found no clearly lower state that is counted. Each of two sites of Ga had its own search through the charges. The numbers here are for the site Ga1, on which the defect costs least in r²SCAN, to within 0.05 eV, at a charge of 0.", "The levels on the other site are only for information, and are from r²SCAN's energies in the first supercell, counted from HSE06's valence-band top. On Ga2 it costs 0.05 eV more in mid-gap, and has (+1/0) at 0.49 eV; (0/−1) at 0.78 eV; (−1/−2) at 1.41 eV, though not all of that is settled.", "Only the nearest neighbours are listed, so longer bonds may be left out.", "An element's sites are numbered in the order in which the structure lists them.", "Every value leaves out spin–orbit coupling, which in r²SCAN narrows the host's gap by 0.10 eV (10%). It is strong in the 5d shell of Pt, so any level or spin that involves that shell is less sure.", "The host was relaxed with its symmetry kept. On a coarser k-mesh that both codes took, VASP's gap with the supercell's PAW files differs from our DFT code's in HSE06 by −0.015 eV (−1.0%), and in DD-RSH-CAM by −0.066 eV (−3.8%). The conduction-band bottom is set by our DFT code's gap, so depths below it from VASP's cells would change by as much against VASP's own.", "DD-RSH-CAM's share of exact exchange comes from the electronic permittivity in r²SCAN, and wasn't made self-consistent. Fitted to the screening in the random-phase approximation on r²SCAN's bands, its inverse range is 1.20 Å⁻¹.", "The search can still miss a lower structure. In 91 settled defects of a random sample, twelve further random starting structures at each charge that they held lowered the least energy at some Fermi level by over 0.1 eV in 11, in r²SCAN's first supercell. The median of those falls was 0.4 eV (17% of the gap), and the largest 1.9 eV. Counting unstable charges too, 27 of 424 states fell by over 0.1 eV. This record's values include no such further random structures.", "To scale any error here, 0.1 eV is 6.7% of this crystal's gap in HSE06. The tests and other runs of ours that the methods' notes cite mostly used earlier builds of the programs."], "on r²SCAN": ["Aligned by the mean electrostatic potential, HSE06's valence-band top lies 0.17 eV below r²SCAN's, and its conduction-band bottom 0.25 eV above r²SCAN's, whose gap is 1.06 eV with the supercell's settings. Unless it is said below, a deep level stays put while those edges move, so its depth changes by that edge's shift.", "With r²SCAN, VASP also relaxed the states that are stable or nearly so in a larger supercell, of 128 atoms whose images lie 16.0 Å apart, and corrected them likewise. That changed their energies by +0.30 eV at +1, +0.19 eV at 0, +0.23 eV at −1 and +0.10 eV at −2. In that cell they and the perfect crystal were last relaxed with four k-points in place of one, which by itself changed their energies by up to 0.14 eV. The results include those changes, while the structures and the relaxation that follows a capture are the first cell's. Any other charge takes the change of the nearest one that was repeated. Counting from the valence-band top, the first cell alone gave (+1/0) at 0.50 eV; (0/−1) at 0.79 eV; (−1/−2) at 1.40 eV. Not all of that is settled. A still larger cell might move (+1/0), (−1/−2) and the formation energy by up to as much again, either way.", "It isn't clear whether one of its orbitals shifts with a band edge from r²SCAN to HSE06, which leaves its donor level (between 1.09 and 1.48 eV below the conduction-band bottom) unsettled.", "At a charge of +1, it has 4 As at 2.42 Å, where Ga had 4 As at 2.46 Å. At a charge of 0, with one unpaired electron and 40% of the atoms' spin on one Pt, it has 4 As at 2.43 Å, where Ga had 4 As at 2.46 Å. At a charge of −1, with two unpaired electrons and 45% of the atoms' spin on one Pt, it has 4 As at 2.44 Å, where Ga had 4 As at 2.46 Å. At a charge of −2, with one unpaired electron and 48% of the atoms' spin on one Pt, it has 4 As at 2.42 Å, where Ga had 4 As at 2.46 Å.", "These energies put the crystal 2 meV per atom above its competing phases of other formulas, which is within the functional's error, so it is taken as level with them, which narrows the chemical potentials' range or fixes them.", "At a charge of −1 the defect can capture a hole from the valence-band top, which frees 0.82 eV. The atoms then move, by 1.4 amu^½ Å in mass-weighted distance, and give 0.08 eV to phonons, so the emission peaks at 0.75 eV. They relax too little within the cell for the phonons' energy to be told from noise, but by a classical estimate the band is 0.15 eV wide at half its height at 300 K. As it came, that energy is 25 meV, for a Huang–Rhys factor of 3.0, which is only for information. The two states' parabolas cross 1.8 eV up, which is the classical barrier to capture without light. Any error in HSE06's gap passes into these energies. This isn't the light of a transition within Pt's own d or f shells, which wasn't calculated. With so little relaxation the barrier can't be told from noise either. In our tests of an earlier version of this method in GaN, emission peaks were 0.15 to 0.9 eV too low, or 4 to 26% of its gap.", "Where Pt has a partly filled d or f shell, its levels are less sure, since r²SCAN misplaces such a shell. That near the conduction-band bottom, and at so high a charge, (−1/−2) may not lie in the gap at all, given the error of the correction for the cell's size.", "The energy at a charge of +1 turns on whether one of its orbitals shifts with a band edge from r²SCAN to HSE06, so neither that nor its levels are settled. Whether a charge more positive than 0 is stable isn't known, since that turns on an energy that this method can't give.", "These numbers aren't settled, and are only for information. With the Fermi level at the valence-band top, the formation energy came out at 3.52 eV at a charge of +3, 2.93 eV at +2 and 2.11 eV at +1. Counted from the valence-band top, the runs put the level (+1/0) at 0.39 eV.", "At a charge of −3, where it isn't stable, the last carriers may be the band's own, which only so small a cell holds near the defect. The level (−1/−2) lies inside r²SCAN's own conduction band, and would leave the gap if it moved with that edge to HSE06's.", "The chemical potentials rest on energies at 0 K in r²SCAN, by our DFT code, of the elements, the host and any competing phases, each relaxed within its symmetry and searched for lower magnetic states in small cells. Those phases were picked from lists of known and predicted crystals by earlier calculations and learned potentials' estimates, so one may have been missed. Unmeasured cells that seem to be only the host with a little of the guest weren't counted."], "on HSE06": ["Our DFT code then relaxed the perfect cell and nine of the defect's structures in HSE06, on the same lattice. The perfect cell's atoms hardly moved. The valence-band top and the gap of 1.48 eV are HSE06's by our DFT code for the crystal's own cell, whose atoms were relaxed likewise, but on a k-mesh and with its symmetry kept. That hardly changed the gap.", "At each structure's end our DFT code searched for a lower electronic state, with the net spin free. The atoms were held in that search, so it can miss a state that is lower only once they have moved. For the states that count it found none more than 0.03 eV lower.", "With r²SCAN, VASP also relaxed the states that are stable or nearly so in a larger supercell, of 128 atoms whose images lie 16.0 Å apart, and corrected them likewise. That changed their energies by +0.30 eV at +1, +0.19 eV at 0, +0.23 eV at −1 and +0.10 eV at −2. In that cell they and the perfect crystal were last relaxed with four k-points in place of one, which by itself changed their energies by up to 0.14 eV. HSE06 wasn't run in that cell, and its energies at those charges are given the same changes. A still larger cell might move a level by up to as much again, either way. Any other charge takes the change of the nearest one that was repeated.", "As the Fermi level rises through the gap, the defect's charge goes from +1 to 0, then −1, then −2. (+1/0) lies 0.32 eV above the valence-band top and 1.16 eV below the conduction-band bottom. (0/−1) lies 0.78 eV above the valence-band top and 0.71 eV below the conduction-band bottom. (−1/−2) lies 1.25 eV above the valence-band top and 0.23 eV below the conduction-band bottom.", "Counting from the valence-band top, the study from r²SCAN's energies, in the same gap, has (+1/0) at 0.39 eV; (0/−1) at 0.82 eV; (−1/−2) at 1.27 eV. Not all of that study's levels are settled.", "At a charge of +1, it has 4 As at 2.41 Å, where Ga had 4 As at 2.46 Å. At a charge of 0, with one unpaired electron and 61% of the atoms' spin on one Pt and two As, it has 4 As at 2.40 to 2.43 Å, where Ga had 4 As at 2.46 Å. At a charge of −1, with two unpaired electrons and 36% of the atoms' spin on one Pt, it has 4 As at 2.43 Å, where Ga had 4 As at 2.46 Å. At a charge of −2, with one unpaired electron and 40% of the atoms' spin on one Pt, it has 4 As at 2.41 Å, where Ga had 4 As at 2.46 Å.", "The defect's own relaxation in HSE06 gained 0.02 eV at +3, 0.00 eV at +2, 0.01 eV at +1, 0.01 eV at 0, 0.01 eV at −1, 0.00 eV at −2 and 0.00 eV at −3.", "At a charge of −1 the defect can capture a hole from the valence-band top, which frees 0.78 eV. The atoms then move, by 1.8 amu^½ Å in mass-weighted distance, and give 0.11 eV to phonons, so the emission peaks at 0.67 eV. By the forces that set off that motion, the phonons' mean energy is 24 meV, and so the Huang–Rhys factor is 4.5. That makes the band 0.12 eV wide at half its height in the cold, and 0.18 eV at 300 K. The two states' parabolas cross 1.1 eV up, which is the classical barrier to capture without light. Any error in HSE06's gap passes into these energies. Stiff modes rule the phonons' mean energy, so the Huang–Rhys factor is a lower bound. This isn't the light of a transition within Pt's own d or f shells, which wasn't calculated. This hybrid's light, as it's calculated here, wasn't checked against measurement.", "Where Pt has a partly filled d or f shell, its levels are less sure, since its starting structures and spins come from semilocal functionals, and a hybrid too can misplace such a shell. That near the conduction-band bottom, and at so high a charge, (−1/−2) may not lie in the gap at all, given the error of the correction for the cell's size."], "on DD-RSH-CAM": ["Our DFT code then relaxed the perfect cell and nine of the defect's structures in DD-RSH-CAM, on the same lattice. The perfect cell's atoms moved by up to 0.01 Å, which gained 0.00 eV, and the defect's structures were given the same moves beforehand. The valence-band top and the gap of 1.71 eV are DD-RSH-CAM's by our DFT code for the crystal's own cell, whose atoms were relaxed likewise, but on a k-mesh and with its symmetry kept. That hardly changed the gap. DD-RSH-CAM's share of exact exchange falls from 100% at short range to 9% at long range, which is the inverse of the crystal's electronic permittivity, and is half way between at 0.4 Å.", "At each structure's end our DFT code searched for a lower electronic state, with the net spin free. The atoms were held in that search, so it can miss a state that is lower only once they have moved. For the states that count it found none more than 0.03 eV lower.", "With r²SCAN, VASP also relaxed the states that are stable or nearly so in a larger supercell, of 128 atoms whose images lie 16.0 Å apart, and corrected them likewise. That changed their energies by +0.30 eV at +1, +0.19 eV at 0, +0.23 eV at −1 and +0.10 eV at −2. In that cell they and the perfect crystal were last relaxed with four k-points in place of one, which by itself changed their energies by up to 0.14 eV. DD-RSH-CAM wasn't run in that cell, and its energies at those charges are given the same changes. A still larger cell might move a level by up to as much again, either way. Any other charge takes the change of the nearest one that was repeated.", "As the Fermi level rises through the gap, the defect's charge goes from +1 to 0, then −1, then −2. (+1/0) lies 0.37 eV above the valence-band top and 1.34 eV below the conduction-band bottom. (0/−1) lies 0.81 eV above the valence-band top and 0.90 eV below the conduction-band bottom. (−1/−2) lies 1.30 eV above the valence-band top and 0.40 eV below the conduction-band bottom.", "Counting from the valence-band top, the study from r²SCAN's energies, in HSE06's gap of 1.5 eV, has (+1/0) at 0.39 eV; (0/−1) at 0.82 eV; (−1/−2) at 1.27 eV. That puts (+1/0) 1.09 eV, (0/−1) 0.66 eV and (−1/−2) 0.21 eV below HSE06's conduction-band bottom. Not all of that study's levels are settled.", "At a charge of +1, it has 4 As at 2.40 Å, where Ga had 4 As at 2.46 Å. At a charge of 0, with one unpaired electron and 62% of the atoms' spin on one Pt and two As, it has 4 As at 2.39 to 2.42 Å, where Ga had 4 As at 2.46 Å. At a charge of −1, with two unpaired electrons and 36% of the atoms' spin on one Pt, it has 4 As at 2.42 Å, where Ga had 4 As at 2.46 Å. At a charge of −2, with one unpaired electron and 41% of the atoms' spin on one Pt, it has 4 As at 2.41 Å, where Ga had 4 As at 2.46 Å.", "The defect's own relaxation in DD-RSH-CAM gained 0.02 eV at +3, 0.01 eV at +2, 0.02 eV at +1, 0.01 eV at 0, 0.01 eV at −1, 0.01 eV at −2 and 0.01 eV at −3.", "At a charge of 0 the defect can capture an electron from the conduction-band bottom, which frees 0.90 eV. The atoms then move, by 1.8 amu^½ Å in mass-weighted distance, and give 0.10 eV to phonons, so the emission peaks at 0.79 eV. By the forces that set off that motion, the phonons' mean energy is 25 meV, and so the Huang–Rhys factor is 4.0. That makes the band 0.12 eV wide at half its height in the cold, and 0.18 eV at 300 K. The two states' parabolas cross 1.6 eV up, which is the classical barrier to capture without light. Any error in DD-RSH-CAM's gap passes into these energies. Stiff modes rule the phonons' mean energy, so the Huang–Rhys factor is a lower bound. This isn't the light of a transition within Pt's own d or f shells, which wasn't calculated. This hybrid's light, as it's calculated here, wasn't checked against measurement.", "Where Pt has a partly filled d or f shell, its levels are less sure, since its starting structures and spins come from semilocal functionals, and a hybrid too can misplace such a shell."]}, "run_times": ["HSE06 single point, with a search for lower states, in our DFT code, 2 runs (64 atoms): 681 to 1,569 s each on 8 vCPUs (Intel Xeon).", "HSE06 relaxation, with a search for lower states, in our DFT code, 10 runs (64 atoms): 155 to 2,839 s each on 8 vCPUs (Intel Xeon).", "HSE06 band edges of the host in our DFT code, 2 runs (16 atoms): 21 to 26 s each on 16 vCPUs (AMD EPYC).", "HSE06 relaxation of the host's own cell in our DFT code (16 atoms): 37 s on 16 vCPUs (Intel Xeon).", "DD-RSH-CAM single point, with a search for lower states, in our DFT code, 2 runs (64 atoms): 971 to 1,175 s each on 8 vCPUs (Intel Xeon).", "DD-RSH-CAM relaxation, with a search for lower states, in our DFT code, 10 runs (64 atoms): 626 to 4,299 s each on 8 vCPUs (Intel Xeon).", "DD-RSH-CAM band edges of the host in our DFT code, 2 runs (16 atoms): 25 to 32 s each on 16 vCPUs (AMD EPYC).", "DD-RSH-CAM relaxation of the host's own cell in our DFT code (16 atoms): 61 s on 8 vCPUs (AMD EPYC).", "HSE06 single point of a reference in our DFT code, 2 runs (1 to 4 atoms): 9 to 31 s each on 8 vCPUs (AMD EPYC).", "r²SCAN single point, with a search for lower states, in our DFT code, 5 runs (64 atoms): 88 to 217 s each on 8 vCPUs (AMD EPYC, Intel Xeon).", "r²SCAN single point of a reference in our DFT code, 2 runs (1 to 4 atoms): 3 to 5 s each on 8 vCPUs (AMD EPYC)."]}